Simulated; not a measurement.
{"formula": "Ti3PO2", "space_group": "P-3m1", "property": "magnetic ordering temperature, exchange couplings and magnons", "method": {"name": "r²SCAN linear response, with a classical Monte Carlo", "program": "The DFT code and UppASD 6.0.2"}, "notes": ["These values belong to the calculated collinear order, which may well not be the real one, and another order would have others.", "The spins are turned slightly, with all the electrons free to relax, and the energy is mapped on E = −Σ J e·e over pairs of unit vectors, so a positive J favours parallel spins.", "The model leaves out anisotropy, which can hold a collinear order against a small gain.", "The Curie–Weiss temperature is much rougher than an ordering temperature, and can have the wrong sign where couplings compete.", "A coupling's neighbours are the number of such pairs that an atom of its first site has, on average.", "An element's sites are numbered as they come in the structure.", "The remaining notes are on the crystal's structure and ground state.", "Without a U, r²SCAN can turn an insulating oxide or halide with moments into a metal.", "r²SCAN can give a metal moments that are too large, or that the real one lacks, and can choose the wrong order."], "caution": "Some of these results are doubtful; see the notes after them.", "values": {"neel_temperature_K": null, "mean_field_temperature_K": null, "curie_weiss_temperature_K": -494, "model_keeps_the_order": false, "magnon_bandwidth_meV": null, "mean_spins_with_what_they_induce_μB": {"Ti1": 1.16, "Ti2": 0.67}, "chief_couplings": [{"pair": "Ti1–Ti2", "distance_Å": 2.98, "neighbours": 2, "spins": "opposed", "J_meV": -9.2}, {"pair": "Ti1–Ti2", "distance_Å": 2.98, "neighbours": 4, "spins": "parallel", "J_meV": -3.1}, {"pair": "Ti1–Ti2", "distance_Å": 4.36, "neighbours": 4, "spins": "opposed", "J_meV": -9.8}, {"pair": "Ti1–Ti2", "distance_Å": 4.36, "neighbours": 2, "spins": "opposed", "J_meV": -4.0}, {"pair": "Ti1–Ti1", "distance_Å": 3.19, "neighbours": 2, "spins": "parallel", "J_meV": -37.7}, {"pair": "Ti1–Ti1", "distance_Å": 3.19, "neighbours": 4, "spins": "opposed", "J_meV": -11.9}, {"pair": "Ti1–Ti1", "distance_Å": 5.52, "neighbours": 4, "spins": "opposed", "J_meV": -6.6}, {"pair": "Ti1–Ti1", "distance_Å": 5.52, "neighbours": 2, "spins": "parallel", "J_meV": 1.3}, {"pair": "Ti1–Ti1", "distance_Å": 9.56, "neighbours": 2, "spins": "parallel", "J_meV": 5.9}, {"pair": "Ti1–Ti1", "distance_Å": 9.56, "neighbours": 4, "spins": "opposed", "J_meV": -0.5}, {"pair": "Ti2–Ti2", "distance_Å": 3.19, "neighbours": 4, "spins": "opposed", "J_meV": -6.9}, {"pair": "Ti2–Ti2", "distance_Å": 3.19, "neighbours": 2, "spins": "parallel", "J_meV": -4.6}, {"pair": "Ti2–Ti2", "distance_Å": 3.74, "neighbours": 2, "spins": "parallel", "J_meV": 4.5}, {"pair": "Ti2–Ti2", "distance_Å": 3.74, "neighbours": 1, "spins": "opposed", "J_meV": 3.0}]}, "structure": {"cell": {"a": 3.187, "c": 7.95}, "sites": [["Ti", "1a", 0, 0, 0], ["Ti", "2d", "1/3", "2/3", 0.2952], ["P", "1b", 0, 0, 0.5], ["O", "2d", "1/3", "2/3", 0.8588]], "relaxed_in": "r²SCAN", "starting_structure": "a calculated one from the Materials Project"}, "ground_state": {"method": "r²SCAN", "program": "dft", "energy_above_hull_meV_per_atom": 360, "magnetic_order": "antiferromagnetic"}, "notes_on_the_results": {"notes": ["An oxide or a halide without a gap is often a false metal, whose couplings can be far from the real crystal's.", "In this calculation it is a metal.", "All of one atom's couplings add up to: Ti1 +71.1, Ti2 +56.4 meV. In such a sum each counts as positive where it favours this order. The model fades them out between 12 and 24 Å, and each sum is of the faded ones, though the chief couplings are given whole. Pairs that the crystal's symmetry relates have different couplings in this order, which no Heisenberg model on a rigid lattice would give. One cause may be that the order strains the cell, so that the pairs' lengths differ from those listed by up to 0.02 Å. The couplings are therefore averaged, and then add up to: Ti1 +82.5, Ti2 +29.3 meV. In the model, parallel spins lie 73 meV per spin above this order, with the structure held.", "Cooled in UppASD, the model ends in a spiral or canted state, 2.3 meV per spin below this order. That gain is 8.8% of the cooled state's energy. In that state the Ti1–Ti1 pairs at 3.19 Å that are opposed in this order have a mean cosine of −0.87, and the Ti1–Ti2 pairs at 4.36 Å that are opposed in this order have a mean cosine of −0.85. That is for the averaged couplings. With those that were calculated, a small turn lowers this order's energy markedly, so a canted state or another order may lie lower.", "In a classical Monte Carlo (UppASD) the cooled state orders at 129 K, against 249 K in mean field. Since that state isn't the collinear order that was calculated, neither of its temperatures is given as a value. Couplings from small turns may not hold so far from the calculated order, so they suggest only that turning some spins would lower it. Moments this small change their size as they turn, which the model leaves out, so the temperatures may be wrong by a factor of two or more.", "The response is on a k-mesh of 882 points, with a smearing of 0.1 eV.", "A metal's distant couplings converge slowly. In our test on 142 metals of up to 16 atoms, by the force theorem, a k-mesh 1.5 times as fine, with the couplings faded out by 36 Å, changed the mean-field temperature by a median 1%. It changed those stiffnesses and magnon speeds that we would give as values by a median 3%, and one in ten by over 14%, and it reversed the order's stability against small turns in 9 of the metals.", "The remaining notes are on the crystal's structure and ground state.", "In its magnetic order, a distortion strains the crystal by up to 0.6% and shifts atoms by up to 0.01 Å, which is averaged out in the structure that is given."]}, "run_times": {"this_property": ["r²SCAN single point (12 atoms, 135 k-points, spin-polarised, light settings): 10 s on 4 vCPUs (AMD EPYC).", "r²SCAN single point with exchange couplings (12 atoms, 882 k-points, spin-polarised): 30 min on 16 vCPUs (Intel Xeon).", "UppASD, classical Heisenberg Monte Carlo temperature scan with the model's ground state (6 spins and 7,446 couplings per cell, supercells of some thousands of spins): 14 min on 4 vCPUs (AMD EPYC).", "Together these used 8.9 vCPU-hours."]}}